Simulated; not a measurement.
{"formula": "Cu2SO4", "space_group": "Fddd", "property": "refractive index and optical absorption", "method": {"name": "r²SCAN+rVV10 by independent particles, moved to HSE06's gap, without excitons, local fields, phonons or spin–orbit coupling", "program": "dft", "known_error": "In our tests on 54 crystals with direct gaps over 1.2 eV, it missed the refractive index measured below the gap by 3% on average, while Abbe numbers were about a quarter too high, and absorption near the edge was often only half the measured."}, "notes": ["Local fields, which are strong in a molecule or a molecular ion, would lower the index most along its bonds, and can halve the birefringence.", "The onsets share the error of HSE06's gap. In our tests on 80 compounds of Cu or Ag, HSE06 missed the measured gap by 0.35 eV on average, and was usually too narrow.", "The remaining notes are on the crystal's structure and ground state.", "r²SCAN binds monovalent Cu in oxides too weakly against divalent Cu and the metal, by about 0.1 eV for each Cu atom in our test against measurement. So it makes Cu₂O unstable against CuO and Cu, though the real one is stable.", "r²SCAN+rVV10 puts Cu's and Ag's filled d levels too high, so such a compound's gap is typically 0.8 to 1.5 eV too narrow, and can close."], "values": {"refractive_index_at_long_wavelengths": 1.89, "electronic_permittivity": 3.57, "refractive_index_at_589_nm": 1.94, "refractive_index_at_589_nm_by_polarisation": {"along a": 2.01, "along b": 1.86, "along c": 1.95}, "birefringence_at_long_wavelengths": 0.119, "birefringence_at_589_nm": 0.152, "abbe_number": 22, "onset_of_direct_absorption_at_1_per_μm_eV": 3.72, "onset_above_band_gap_eV": 0.73, "onset_of_direct_absorption_at_10_per_μm_eV": 4.23, "direct_absorption_at_589_nm_per_μm": 0, "efficiency_of_an_ideal_solar_cell_0.5_μm_thick_by_direct_absorption_percent": 0.9}, "structure": {"origin_choice": 2, "cell": {"a": 4.298, "b": 10.917, "c": 14.481}, "sites": [["Cu", "16g", 0.125, 0.125, 0.4303], ["S", "8a", 0.125, 0.125, 0.125], ["O", "32h", 0.0709, 0.2971, 0.4355]], "relaxed_in": "r²SCAN+rVV10", "starting_structure": "a calculated one from the Materials Project"}, "ground_state": {"method": "r²SCAN+rVV10", "program": "dft", "energy_above_hull_meV_per_atom": 86, "magnetic_order": "none"}, "notes_on_the_results": {"notes": ["Every transition is moved up by 1.44 eV, which makes the least direct gap 3.04 eV, as in HSE06. The band gap in HSE06 is 3.00 eV, and without phonons nothing is absorbed between the two.", "The transition across r²SCAN+rVV10's least direct gap, at Γ, is forbidden or nearly so: its Kane energy 2|p|²/m is under 0.01 eV. No transition at that point up to 3.0 eV higher has a mean Kane energy of 1 eV.", "Direct absorption that is under 1 per μm, but can still matter in a thick piece, begins at the least direct gap of 3.04 eV.", "Some polarisation reaches 1 per μm at 3.69 eV, and at 3.78 eV all of them do, a spread of 0.09 eV. By axis, it is first reached at 3.78 eV along a, 3.69 eV along b and 3.71 eV along c.", "Up to 10 eV, the mean ε₂, smoothed, has peaks of 2.3 at 4.5 eV, 2.5 at 5.3 eV and 3.2 at 8.7 eV.", "Sunlight (AM1.5G) offers 1.9 mA/cm² above the band gap of 3.00 eV, of which a film 500 nm thick on a mirror, with no reflection at its front, absorbs 0.4. With only the radiative loss of a perfect absorber with that gap, a film's efficiency would be 0.9%."]}, "run_times": {"this_property": ["HSE06 single point with band energies (14 atoms, 81 k-points, bands at 3 k-points): 41 s on 16 vCPUs (AMD EPYC).", "r²SCAN+rVV10 single point with independent-particle optics, 2 runs (14 atoms, 160 k-points): 16 s (1 k-point for the optics, 20 empty bands) and 4.9 min (39 empty bands) on 4 vCPUs.", "Together these used 32 vCPU-minutes."]}}